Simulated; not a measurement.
{"formula": "CsPuSnF6", "space_group": "P1", "property": "band gap", "method": {"name": "HSE06, without phonons or spin–orbit coupling", "program": "dft", "known_error": "We have no test on such magnets, and in our tests on four magnetic dioxides of actinides HSE06 missed the measured gap by 0.3 eV on average."}, "notes": ["Spin–orbit coupling, which is left out, splits a partly filled f shell, and may change this gap markedly.", "Coordinates of k are in the reciprocal axes of the conventional cell.", "The remaining notes are on the crystal's structure and ground state.", "A partly filled 5f shell has several states in r²SCAN, and a calculation can end in one that is up to 0.1 eV per atom above the lowest, with another gap and another ranking of the magnetic orders.", "r²SCAN puts the filled 5f levels of plutonium too high and the empty ones too low, so the real gap may be much wider than r²SCAN's, as it was by 1.5 to 2 eV in our tests of three dioxides.", "r²SCAN can choose the wrong magnetic order, or give one to a crystal that really has none."], "caution": "The crystal's structure or ground state is in some doubt; see the notes after the results.", "values": {"band_gap_eV": 3.74, "gap_type": "direct", "valence_top_at": "zone-boundary point k = (0.5, 0.5, 0.5)", "conduction_bottom_at": "zone-boundary point k = (0.5, 0.5, 0.5)", "least_direct_gap_eV": 3.74, "band_gap_with_spin_orbit_eV": null}, "structure": {"cell": {"a": 4.602, "b": 6.57, "c": 6.656, "alpha": 65.57, "beta": 89.42, "gamma": 82.52}, "sites": [["Cs", "1a", 0, 0, 0], ["Pu", "1a", 0.6671, 0.7124, 0.6431], ["Sn", "1a", 0.4993, 0.3647, 0.3427], ["F", "1a", 0.178, 0.6527, 0.6927], ["F", "1a", 0.4886, -0.0022, 0.73], ["F", "1a", 0.5194, 0.7431, 0.2935], ["F", "1a", 0.7269, 0.4928, 0.0348], ["F", "1a", 0.7933, 0.3796, 0.5763], ["F", "1a", 0.8004, 0.0689, 0.3844]], "relaxed_in": "r²SCAN", "starting_structure": "a calculated one from the Alexandria database"}, "ground_state": {"method": "r²SCAN", "program": "dft", "energy_above_hull_meV_per_atom": 100, "band_gap_eV": 1.03, "band_gap_with_spin_orbit_eV": 0.9, "magnetic_order": "ferromagnetic", "kind_of_order_is_decided_in_this_method": false}, "notes_on_the_results": {"notes": ["Both edges belong to the majority spin.", "The valence bands are as high at the zone-boundary point k = (0.5, 0, 0), to within 0.01 eV.", "HSE06 with spin–orbit coupling isn't set up here for magnets. The change that the coupling makes in r²SCAN would leave a gap of 3.60 eV, but what it does to this partly filled shell there needn't hold in HSE06.", "The remaining notes are on the crystal's structure and ground state.", "The ground state's moments on plutonium are the spins alone, without the orbital moments that spin–orbit coupling brings. The real moments on plutonium, and their order, may be quite different, or they may vanish.", "The magnetic order is undecided, since the lowest states are too close to rank with confidence."]}, "run_times": {"this_property": ["HSE06 single point with band energies, 2 runs (9 atoms, 48 k-points, bands at 4 k-points, spin-polarised): 4.7 to 8.2 min each on 16 vCPUs (Intel Xeon).", "PBEsol+U single point, 2 runs (9 atoms, 18 k-points, spin-polarised): 27 to 50 s each on 4 vCPUs (Intel Xeon).", "PBEsol+U search for the lowest filling of the orbitals (9 atoms, 18 k-points, spin-polarised, light settings): 40 s on 4 vCPUs (Intel Xeon).", "Together these used 3.6 vCPU-hours."]}}